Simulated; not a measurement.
{"guest": "C", "face": "CsCl-type RuSi(110)", "about": "C in place of Ru, from the face inwards. That bears on whether it gathers at the face of a growing film of RuSi, or is buried in it. The face was cut from the crystal with a = 2.93 Å, with Ru and Si outermost.", "method": "Plane-wave PAW DFT in VASP 6.6.1, with its usual datasets at 450 eV. rev-vdW-DF2 made the structures, from the proposals of the learned potential PET-MAD. RPBE, BEEF-vdW and r²SCAN+rVV10 are single points on those, with all lengths scaled to each one's own lattice. The face is an ideal one, in a small cell with no other defect, and energies are electronic unless they say otherwise. The slab is Ru36Si36, 10.4 Å thick with its lowest 24 atoms held, in a cell of 0.73 nm² by 23.9 Å. Its k-mesh is 3×3 for structures and 4×4 shifted for energies, which are extrapolated from a Gaussian smearing of 0.2 eV, and have a dipole correction. The slab's runs have no spin, and each state was tested for a magnet from one start in rev-vdW-DF2. Against rev-vdW-DF2's, lengths are +0.6% in RPBE, +0.3% in BEEF-vdW, -0.6% in r²SCAN+rVV10. The guest is counted from CH4 less 2 H2, in the gas, and the atom that it replaces from solid Ru, which needn't be in equilibrium with this compound.", "search": "One Ru atom was replaced in each of 3 of its planes. At each site, PET-MAD relaxed 32 starts up to 1.5 Å off the site, and DFT the lowest one or two that stayed within 2.4 Å of it and left the other atoms on theirs. Any structure in which whole planes of the film had slid was set aside, even if lower, since these values are for the unfaulted film. The guest may be lower between the atoms, on top of the face, or where a neighbour has filled the site, none of which is sought here, and nor is any barrier.", "known_errors": ["Our check against measurements, mostly quoted ones, had only lone atoms in pure metals, with no halogen and only two on a lattice site. It added the interstitials' zero-point energies. For the deepest H's energy against the enthalpy of solution in the bulk, in 14 cases (H), rev-vdW-DF2 was off by a mean 0.11 eV (24% of their mean size), and by 21% in the changes between them, which met our mark. The first figure is 42% in RPBE, 52% in BEEF-vdW and 23% in r²SCAN+rVV10. For the face's state against the deepest, beside the enthalpy of segregation, in 15 cases (C, S, Si and H), rev-vdW-DF2 was off by a mean 0.29 eV (23% of their mean size), and by 56% in the changes between them, which missed our mark. The first figure is 25% in RPBE, 25% in BEEF-vdW and 30% in r²SCAN+rVV10. Those on a lattice site were off by 0.70 eV (50%) and 0.75 eV (79%), against measurements that we had marked beforehand as weak.", "In random samples, the differences between a case's states and tops moved by a mean 0.01 eV (1% of their mean size) and at most 0.10 eV, in 174 cases, with two more k-points each way in rev-vdW-DF2. Lone atoms' formation energies then moved by a mean 0.01 eV (1% of their mean size) and at most 0.14 eV, in 171 cases. The Bader charges' grid wasn't tested.", "Our DFT code, a second code with its own datasets, differed on the energies between states and tops by a mean 0.02 eV (1% of their mean size) and at most 0.14 eV, in 122 cases, and in r²SCAN+rVV10 by a mean 0.02 eV (1% of their mean size) and at most 0.15 eV, in 122 cases. It didn't repeat the formation energies.", "On lattice sites, a larger slab moved those differences in rev-vdW-DF2 by a mean 0.11 eV (13% of their mean size) and at most 0.53 eV, in 18 cases, and the formation energies by a mean 0.09 eV (5% of their mean size) and at most 0.59 eV, in 20 cases.", "Between the atoms, a larger slab moved those differences in rev-vdW-DF2 by a mean 0.08 eV (4% of their mean size) and at most 0.37 eV, in 9 cases, and the formation energies by a mean 0.05 eV (4% of their mean size) and at most 0.20 eV, in 9 cases.", "With three times the starts, on the same potential, 1 of 119 states and 1 of 15 tops were new or over 0.05 eV lower."], "sites": [{"site_under_the_outermost_atoms_Å": 0.2, "the_guest_lies": "beside or over the vacancy, rather than in it", "formation_energy_eV": {"rev-vdW-DF2": 3.5, "RPBE": 3.97, "BEEF-vdW": 3.85, "r²SCAN+rVV10": 4.02, "range": "0.52 eV, 14% of their mean size", "signs": "agree"}, "energy_over_that_at_4.2_Å_eV": {"rev-vdW-DF2": -1.41, "RPBE": -1.34, "BEEF-vdW": -1.43, "r²SCAN+rVV10": -1.51, "range": "0.17 eV, 12% of their mean size", "signs": "agree"}, "in_rev-vdW-DF2": {"move_off_the_site_Å": 2.15, "height_over_the_clean_face's_outermost_atoms_Å": -0.06, "nearest_neighbours_Å": {"Si": [1.8, 1.8], "Ru": [2.12, 2.14]}, "bader_charge_e": -1.75, "largest_move_of_a_film_atom_Å": 0.37, "it_and_its_neighbours_Å": "C 0.00 0.00 -0.06; Si -0.49 1.72 0.15; Si 0.79 -1.61 0.13; Ru -1.97 -0.76 -0.26; Ru 0.10 0.02 -2.20"}}, {"site_under_the_outermost_atoms_Å": 2.2, "the_guest_lies": "beside or over the vacancy, rather than in it", "formation_energy_eV": {"rev-vdW-DF2": 4.74, "RPBE": 5.12, "BEEF-vdW": 5.08, "r²SCAN+rVV10": 5.28, "range": "0.54 eV, 11% of their mean size", "signs": "agree"}, "energy_over_that_at_4.2_Å_eV": {"rev-vdW-DF2": -0.17, "RPBE": -0.19, "BEEF-vdW": -0.2, "r²SCAN+rVV10": -0.25, "range": "0.08 eV, 40% of their mean size", "signs": "agree"}, "in_rev-vdW-DF2": {"move_off_the_site_Å": 2.07, "height_over_the_clean_face's_outermost_atoms_Å": -3.14, "nearest_neighbours_Å": {"Si": [1.79, 1.8], "Ru": [2.12, 2.13, 2.13]}, "bader_charge_e": -1.8, "largest_move_of_a_film_atom_Å": 0.39, "it_and_its_neighbours_Å": "C 0.00 0.00 -3.14; Si 1.27 0.37 -4.35; Si -1.10 -0.47 -1.80; Ru -1.46 1.07 -4.25; Ru 0.47 1.84 -2.18; Ru -0.47 -1.75 -4.26"}}, {"site_under_the_outermost_atoms_Å": 4.2, "the_guest_lies": "beside or over the vacancy, rather than in it", "formation_energy_eV": {"rev-vdW-DF2": 4.91, "RPBE": 5.31, "BEEF-vdW": 5.28, "r²SCAN+rVV10": 5.53, "range": "0.62 eV, 12% of their mean size", "signs": "agree"}, "in_rev-vdW-DF2": {"move_off_the_site_Å": 2.09, "height_over_the_clean_face's_outermost_atoms_Å": -3.15, "nearest_neighbours_Å": {"Si": [1.8, 1.8], "Ru": [2.09, 2.11, 2.12]}, "bader_charge_e": -1.77, "largest_move_of_a_film_atom_Å": 0.38, "it_and_its_neighbours_Å": "C 0.00 0.00 -3.15; Si 1.20 0.33 -4.45; Si -1.19 -0.52 -1.90; Ru 0.50 1.76 -2.14; Ru 1.52 -1.08 -2.14; Ru -1.46 1.07 -4.25"}}], "doubts": ["Some of these results are doubtful; see the notes after them."], "notes_on_the_results": {"doubts": ["The state at 2.2 Å isn't the lowest that was found. A structure with the guest over 2.4 Å from the site lies 0.51 eV lower, in rev-vdW-DF2 on the structures' mesh, and such structures weren't sought for themselves."]}, "run_times": ["rev-vdW-DF2 single points on a crystal at several volumes in VASP, 2 runs (2 atoms): 370 s each on 16 vCPUs (AMD EPYC).", "RPBE single points on a crystal at several volumes in VASP, 2 runs (2 atoms): 31 to 45 s each on 16 vCPUs (AMD EPYC).", "BEEF-vdW single points on a crystal at several volumes in VASP, 2 runs (2 atoms): 384 to 431 s each on 16 vCPUs (AMD EPYC).", "r²SCAN+rVV10 single points on a crystal at several volumes in VASP, 2 runs (2 atoms): 89 to 132 s each on 16 vCPUs (AMD EPYC).", "a search with the learned potential PET-MAD, 4 runs (72 atoms): 60 to 130 s each on 16 vCPUs (AMD EPYC).", "rev-vdW-DF2 relaxation of a slab in VASP, with the learned potential PET-MAD choosing the steps, 8 runs (72 atoms): 895 to 2,543 s each on 16 vCPUs (AMD EPYC, Intel Xeon).", "rev-vdW-DF2 single point on a slab in VASP, with Bader's charges by critic2, 4 runs (72 atoms): 615 to 699 s each on 16 vCPUs (AMD EPYC).", "RPBE, BEEF-vdW and r²SCAN+rVV10 single points on a slab in VASP, 4 runs (72 atoms): 2,167 to 3,432 s each on 16 vCPUs (AMD EPYC, Intel Xeon).", "rev-vdW-DF2 test for spin in VASP, 4 runs (72 atoms): 1,561 to 4,299 s each on 16 vCPUs (AMD EPYC).", "rev-vdW-DF2 relaxation of a molecule, and its single points in four functionals, in VASP, 2 runs (2 to 5 atoms): 132 to 153 s each on 16 vCPUs (AMD EPYC)."]}